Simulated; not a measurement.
{"formula": "Sc4AlN2S", "space_group": "P-6m2", "property": "plasma frequency and Fermi velocity", "method": {"name": "r²SCAN", "program": "The DFT code and BoltzTraP2 26.3.1", "known_error": "In our tests on 28 metals, its plasma frequencies missed the measured ones by 13% in the median and were mostly too high, most of all in the magnets Fe and FeSn, at 1.7 and 2.6 times the measured."}, "notes": ["BoltzTraP2 interpolated the bands from 132 irreducible k-points. The sums over the Fermi surface are at 300 K, without spin–orbit coupling. The plasma frequency is Drude's, unscreened. All electrons are taken to have one mean free path λ, which isn't calculated. Correlations that make electrons heavier are left out."], "values": {"plasma_frequency_eV": 3.42, "rms_fermi_velocity_1e5_m_per_s": 4.17, "resistivity_times_mean_free_path_1e-16_ohm_m2": 17.9, "lowest_plasma_frequency_eV": 1.05, "highest_plasma_frequency_eV": 4.12, "resistivity_times_mean_free_path_along_best_axis_1e-16_ohm_m2": 12.3, "resistivity_times_mean_free_path_along_worst_axis_1e-16_ohm_m2": 184}, "structure": {"cell": {"a": 3.291, "c": 13.062}, "sites": [["Sc", "2g", 0, 0, 0.3645], ["Sc", "2h", "1/3", "2/3", 0.18], ["Al", "1a", 0, 0, 0], ["N", "2i", "2/3", "1/3", 0.2744], ["S", "1d", "1/3", "2/3", 0.5]], "relaxed_in": "r²SCAN", "starting_structure": "a calculated one from the Open Quantum Materials Database"}, "ground_state": {"method": "r²SCAN", "program": "dft", "energy_above_hull_meV_per_atom": 86, "magnetic_order": "none"}, "notes_on_the_results": {"notes": ["The plasma frequency is 4.12 eV in the ab plane and 1.05 along c, with a root mean square of 3.42. On their own k-mesh, these sums have 0.39 states per eV and atom at the Fermi level.", "The resistivity times λ is 12.3 × 10⁻¹⁶ Ω m² in the ab plane and 184 along c, with a harmonic mean of 17.9."]}, "run_times": {"this_property": ["r²SCAN single point with band energies, 2 runs (8 atoms, 432 k-points): 17 s (bands at 72 k-points) and 25 s (bands at 132 k-points) on 4 vCPUs (Intel Xeon).", "r²SCAN single point with band energies (8 atoms, 432 k-points, bands at 320 k-points): 16 s on 16 vCPUs (Intel Xeon).", "BoltzTraP2, band interpolation and Boltzmann transport, 2 runs (8 atoms, 3 bands): 4 s (72 irreducible k-points) and 5 s (132 irreducible k-points) on 4 vCPUs (AMD EPYC).", "Together these used 7.7 vCPU-minutes."]}}